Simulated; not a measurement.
{"formula": "Na3PuSb2Te6", "space_group": "C2/m", "property": "magnetic ground state among collinear orders", "method": {"name": "r²SCAN+rVV10", "program": "dft", "known_error": "On compounds of Ce, Yb and the actinides in our tests, it told rightly whether a magnet has a net moment or is an antiferromagnet in 29 of 41, and gave moments to 30 of 43 that have no magnetic order."}, "notes": ["The moments are spins alone, and a site's is that within a sphere whose radius is about 0.4 of its atom's shortest bond.", "A label such as Te2 counts that element's sites, in the structure's order.", "The values with spin–orbit coupling rest on a further run, with no atom moved and the spins started along c. All the others leave it out. A small change in an actinide's spin doesn't show that the coupling matters little.", "A partly filled 5f shell has several states in r²SCAN, and a calculation can end in one that is up to 0.1 eV per atom above the lowest, with another gap and another ranking of the magnetic orders.", "The moments on plutonium are the spins alone, without the orbital moment, which opposes the spin and is usually as large or larger. The real moments on plutonium, and their order, may be quite different, or they may vanish. With five 5f electrons plutonium's real moment is about 1 μB at most, and with six it is zero, so a larger spin here doesn't mean a larger real moment.", "With moments on an open 5f shell, the gap in r²SCAN+rVV10 was typically one to two thirds of HSE06's in our tests, both without spin–orbit coupling, which may narrow them."], "caution": "Some of these results are doubtful; see the notes after them.", "values": {"magnetic_order": "ferromagnetic", "kind_of_order_is_decided_in_this_method": false, "net_moment_μB_per_formula_unit": 5.0, "magnetisation_T": 0.15, "site_moments_μB": {"Pu": 4.97, "Te2": -0.03}, "with_spin_orbit": {"sizes_of_spin_moments_μB": {"Pu": 4.79}, "net_spin_moment_μB_per_formula_unit": 4.87}, "without_it_on_the_same_k_points": {"sizes_of_spin_moments_μB": {"Pu": 4.97}, "net_spin_moment_μB_per_formula_unit": 5.0}, "list_of_orders": [{"order": "spins opposed in 2/3 of the Pu–Pu pairs at 7.68 Å and none at 7.87 Å", "energy_meV_per_magnetic_atom": -48}, {"order": "spins opposed in 2/3 of the Pu–Pu pairs at 7.68 Å and all at 7.87 Å", "energy_meV_per_magnetic_atom": -0.7}, {"order": "spins opposed in none of the Pu–Pu pairs at 7.68 Å and all at 7.87 Å", "energy_meV_per_magnetic_atom": -0.5}, {"order": "parallel spins", "energy_meV_per_magnetic_atom": 0}]}, "structure": {"cell": {"a": 7.667, "b": 13.313, "c": 7.867, "beta": 109.03}, "sites": [["Na", "2a", 0, 0, 0], ["Na", "4g", 0, 0.332, 0], ["Pu", "2d", 0, 0.5, 0.5], ["Sb", "4h", 0, 0.1671, 0.5], ["Te", "4i", 0.239, 0, 0.7388], ["Te", "8j", 0.2477, 0.3298, 0.7342]], "relaxed_in": "r²SCAN+rVV10", "starting_structure": "a calculated one from the Alexandria database"}, "ground_state": {"method": "r²SCAN+rVV10", "program": "dft", "energy_above_hull_meV_per_atom": 5}, "notes_on_the_results": {"notes": ["By their coarse meshes of k-points, the list's energies can be several meV off.", "The magnetic order is undecided, since the states that were compared may fill their orbitals differently. The values are for the one that ends lowest.", "This is the lowest state found from six collinear starts. The list's distances and energies, per Pu, are from rougher runs with fewer k-points, on the structure relaxed from parallel spins. With the two compared states relaxed and with the full k-points, the best other state lies 1.8 meV per Pu higher. The list leaves out further states, from +14.5 up.", "The rougher runs and the final ones disagree by far more than their k-points explain, so they probably reached different fillings of the orbitals. So the differences from parallel spins in the list aren't couplings of the spins, and the order is in doubt."]}}